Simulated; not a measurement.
{"formula": "LiIn2GaI4", "space_group": "P2/m", "property": "relaxed structure and formation energy", "method": {"name": "r²SCAN+rVV10", "program": "our DFT code"}, "notes": ["A learned potential took the relaxation's first steps, and DFT finished it. No distortion of lower symmetry was looked for, except any that an order of spins or orbitals brings, so the crystal may be unstable against one.", "The values with spin–orbit coupling rest on a further run, with no atom moved. All the others leave it out. In our tests on six compounds, our DFT code and VASP differed by 0.01 eV per atom on average in the coupling's effect on the formation energy.", "The hull is built from a list of measured and predicted phases of these elements, in the same method. Most of those were relaxed by a learned potential and then loosely by DFT, which in a few left the potential's cell as it was.", "A label such as In1 counts that element's sites, in the structure's order.", "The formation energy is relative to bcc Li, fcc In, α-Ga and solid I₂.", "Our list of phases has no other structure of this formula, so none was compared."], "caution": "Some of these results are doubtful; see the notes after them.", "structure": {"cell": {"a": 7.95, "b": 4.548, "c": 8.277, "beta": 108.28}, "sites": [["Li", "1a", 0, 0, 0], ["In", "1f", 0, 0.5, 0.5], ["In", "1g", 0.5, 0, 0.5], ["Ga", "1e", 0.5, 0.5, 0], ["I", "2m", 0.2463, 0, 0.7765], ["I", "2n", 0.2272, 0.5, 0.2162]], "relaxed_in": "r²SCAN+rVV10", "before_relaxation": {"source": "a calculated one from the Alexandria database", "space_group": "P2/m", "cell": {"a": 8.129, "b": 4.67, "c": 8.325, "beta": 108.66}, "sites": [["Li", "1a", 0, 0, 0], ["In", "1f", 0, 0.5, 0.5], ["In", "1g", 0.5, 0, 0.5], ["Ga", "1e", 0.5, 0.5, 0], ["I", "2m", 0.2444, 0, 0.7774], ["I", "2n", 0.2272, 0.5, 0.217]]}}, "values": {"formation_energy_eV_per_atom": -0.62, "energy_above_hull_meV_per_atom": 87, "cohesive_energy_eV_per_atom": 2.59, "band_gap_eV": 1.07, "gap_is_direct": false, "least_direct_gap_eV": 1.16, "density_g_per_cm3": 4.76, "volume_Å3_per_atom": 35.53, "magnetic_order": "none", "formation_energy_with_spin_orbit_eV_per_atom": -0.605, "band_gap_with_spin_orbit_eV": 1.02, "least_direct_gap_with_spin_orbit_eV": 1.11, "dimensions_of_bonding": 3, "is_polar": false, "nearest_neighbours_Å": {"Li–I": 3.09, "Ga–I": 3.21, "In–I": 3.38}, "neighbours": {"Li": "6 I (2 at 3.09 and 4 at 3.10 Å) [LiI₆ octahedron, angles 86 to 94°]", "In1": "6 I at 3.38 Å [InI₆ octahedron, angles 81 to 99°]", "In2": "6 I at 3.49 Å [InI₆ octahedron, angles 81 to 99°]", "Ga": "6 I (4 at 3.21 and 2 at 3.22 Å) [GaI₆ octahedron, angles 85 to 95°]", "I1": "1 Li at 3.09 Å, 2 Ga at 3.21 Å and 3 In (2 at 3.38 and 1 at 3.49 Å)", "I2": "2 Li at 3.10 Å, 1 Ga at 3.22 Å and 3 In (1 at 3.38 and 2 at 3.49 Å)"}, "lowest_mixture_of_other_formulas": [{"formula": "InI", "space_group": "Cmcm", "share_of_atoms": 0.5, "formation_energy_eV_per_atom": -0.522, "structure_is_from": "the Materials Project"}, {"formula": "LiGaI3", "space_group": "P2_1/m", "share_of_atoms": 0.312, "formation_energy_eV_per_atom": -0.88, "structure_is_from": "the Materials Project"}, {"formula": "LiI", "space_group": "Fm-3m", "share_of_atoms": 0.125, "formation_energy_eV_per_atom": -1.365, "structure_is_from": "the Materials Project"}, {"formula": "Ga", "share_of_atoms": 0.062}], "energy_above_that_mixture_meV_per_atom": 87}, "notes_on_the_results": {"notes": ["Through its 6 I, Li shares edges with 2 Li, 6 In and 4 Ga, and corners with 6 In. Through its 6 I, In1 shares edges with 4 Li, 6 In and 2 Ga, and corners with 6 Ga. Through its 6 I, In2 shares edges with 2 Li, 6 In and 4 Ga, and corners with 6 Li. Through its 6 I, Ga shares edges with 4 Li, 6 In and 2 Ga, and corners with 6 In.", "No moments survive from a start with parallel spins.", "The band gap is indirect, from Γ to the zone-boundary point k = (0.5, 0.5, −0.5). The least direct gap lies at Γ. Here k is in the reciprocal axes of the conventional cell.", "At its size, the gap in r²SCAN+rVV10 is typically 20 to 40% too narrow, by our tests, and can be under half the real one."], "on_the_method": {"known_error": "On compounds with a large volume per atom in our tests, it missed measured formation enthalpies by 0.06 eV per atom and volumes by 1.7% on average. Its competing phases and elements may have used any of our builds. Put on one zero, their energies agreed within 0.13 meV per atom in nine of ten, but about one magnetic run in fifty ended in another state."}}, "run_times": {"relaxation_and_ground_state": ["The learned potential PET-MAD, first guess at the structure, which DFT may not use (8 atoms): 10 s on 4 vCPUs (AMD EPYC).", "Our DFT code, r²SCAN+rVV10 single point, 2 runs (8 atoms): 12 s (24 k-points) and 19 s (32 k-points, spin-polarised) on 4 vCPUs (Intel Xeon).", "Our DFT code, r²SCAN+rVV10 relaxation (8 atoms, 32 k-points, 5 steps): 22 s on 4 vCPUs (Intel Xeon).", "Our DFT code, r²SCAN+rVV10 relaxation (8 atoms, 140 k-points, 4 steps): 13 s on 16 vCPUs (Intel Xeon).", "Our DFT code, r²SCAN+rVV10 single point with band energies (8 atoms, 32 k-points, bands at 96 k-points): 9 s on 16 vCPUs (Intel Xeon).", "Our DFT code, r²SCAN+rVV10 single point with band energies (8 atoms, 32 k-points, bands at 22 k-points): 13 s on 4 vCPUs (Intel Xeon).", "Our DFT code, r²SCAN+rVV10+SOC single point with band energies (8 atoms, 24 k-points, bands at 12 k-points): 6 s on 16 vCPUs (Intel Xeon).", "Together these used 13 vCPU-minutes."]}}